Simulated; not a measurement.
{"formula": "C6H9Br2IN2", "space_group": "P-1", "property": "spin–orbit splittings at the band edges", "method": {"name": "r²SCAN with spin–orbit coupling", "program": "dft", "known_error": "In our tests on 11 semiconductors with no atom heavier than tellurium, r²SCAN's split-off energies were typically 5% under the measured ones (in Carrier and Wei, arXiv:cond-mat/0403409), while its gaps are usually too narrow, and its spin splittings have had only one test against measurement (Sakano et al., arXiv:1205.3005)."}, "notes": ["The bands, and so the gap, were made self-consistent with spin–orbit coupling, with no atom moved.", "The crystal has an inversion, which with time reversal keeps every level twofold, so no band's spins are split.", "Coordinates of k are in the reciprocal axes of the conventional cell.", "The remaining notes are on the crystal's structure and ground state.", "In a crystal of molecules, the gap in r²SCAN+rVV10 was typically 35 to 45% narrower than by G₀W₀ in our tests.", "With spin–orbit coupling a gap in r²SCAN+rVV10 is usually too narrow, so it needn't be nearer the real one than the gap without."], "structure": {"cell": {"a": 8.101, "b": 8.362, "c": 9.243, "alpha": 107.75, "beta": 116.44, "gamma": 97.65}, "sites": [["C", "2i", 0.0587, 0.2049, 0.4074], ["C", "2i", 0.0814, 0.7247, 0.5827], ["C", "2i", 0.0892, 0.6789, 0.4267], ["C", "2i", 0.1833, 0.2218, 0.6987], ["C", "2i", 0.1954, 0.1749, 0.5493], ["C", "2i", 0.3473, 0.0972, 0.5387], ["H", "2i", 0.0391, 0.3213, 0.8209], ["H", "2i", 0.064, 0.171, 0.2867], ["H", "2i", 0.187, 0.703, 0.6925], ["H", "2i", 0.2145, 0.5627, 0.2895], ["H", "2i", 0.281, 0.207, 0.8167], ["H", "2i", 0.2856, -0.0168, 0.4128], ["H", "2i", 0.3166, 0.5848, 0.5068], ["H", "2i", 0.4605, 0.193, 0.5469], ["H", "2i", 0.4167, 0.0561, 0.6465], ["N", "2i", 0.0452, 0.2925, 0.708], ["N", "2i", 0.2233, 0.6131, 0.408], ["I", "2i", 0.3014, 0.0617, 0.1002], ["Br", "2i", 0.1492, 0.7129, 0.0242], ["Br", "2i", 0.456, 0.4086, 0.1905]], "relaxed_in": "r²SCAN+rVV10", "starting_structure": "a measured one from the Crystallography Open Database"}, "values": {"r²SCAN_gap_without_the_coupling_eV": 2.28, "r²SCAN_gap_with_the_coupling_eV": 2.15, "valence_top_at": "Γ", "conduction_bottom_at": "near k = (0.15, −0.46, 0.1)", "valence_spin_splitting_meV": 0, "valence_spin_splitting_coefficient_α_eV_Å": 0, "conduction_spin_splitting_meV": 0, "conduction_spin_splitting_coefficient_α_eV_Å": 0}, "ground_state": {"method": "r²SCAN+rVV10", "program": "dft", "energy_above_hull_meV_per_atom": 185, "magnetic_order": "none"}, "notes_on_the_results": {"notes": ["Without the coupling, the valence edge at the zone-boundary point k = (0, 0, 0.5) has three levels within 402 meV. With it, the second pair of levels there lies 142 meV lower than the first, and the third 547 meV lower. The closest fit to one threefold level has a split-off energy of 344 meV. That doesn't count as a value, since levels so far apart may be unrelated, and fit by chance.", "Without the coupling, the conduction edge isn't a threefold level that lies clear of the other bands, so it gets no split-off energy.", "The remaining notes are on the crystal's structure and ground state.", "Its volume ends 7% smaller than in the measured structure from which it began. The calculation leaves out thermal and zero-point expansion."]}, "run_times": {"this_property": ["r²SCAN single point, 2 runs (40 atoms): 5 s (3×3×3 k-mesh) and 18 s (80 k-points) on 16 vCPUs.", "r²SCAN single point with band energies, 3 runs (40 atoms, 3×3×3 k-mesh): from 9 s (bands at 45 k-points) to 13 s (bands at 97 k-points) on 16 vCPUs, summing to 31 s.", "r²SCAN+SOC single point with band energies (40 atoms, 3×3×3 k-mesh, with a search for the band edges over many further k-points): 20 s on 16 vCPUs (AMD EPYC).", "Together these used 20 vCPU-minutes."]}}